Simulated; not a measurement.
{"formula": "Cs3Mo6O2(PO4)2(P2O7)4", "space_group": "P-1", "property": "magnetic moments under pressure", "method": {"name": "r²SCAN+U (U = 2.7 eV on Mo), from cells of slightly less and more volume with the shape and atoms relaxed, at 0 K", "program": "dft", "known_error": "In our tests of r²SCAN on three strongly magnetic metals, the net moment's fall with pressure was within 12% of the measured one in two of them, but three times too small in YFe₂, and in 29 crystals whose d ln m/d ln V was 1 or more, another meta-GGA found no magnetic order in half, and typically differed by a factor of two in the rest."}, "notes": ["The remaining notes are on the crystal's structure and ground state.", "r²SCAN+U can choose the wrong magnetic order, or give one to a crystal that really has none."], "caution": "The crystal's structure or ground state is in some doubt; see the notes after the results.", "values": {"log_moment_slope_with_log_volume": 0.08, "hydrostatic_bulk_modulus_GPa": 42.5}, "structure": {"cell": {"a": 6.473, "b": 9.554, "c": 14.324, "alpha": 89.86, "beta": 91.44, "gamma": 105.96}, "sites": [["Cs", "1a", 0, 0, 0], ["Cs", "2i", 0.0381, 0.3752, 0.2842], ["Mo", "2i", 0.2648, 0.3351, 0.6126], ["Mo", "2i", 0.2832, 0.3697, 0.8639], ["Mo", "2i", 0.3794, 0.0407, 0.2499], ["P", "2i", 0.157, 0.0461, 0.7467], ["P", "2i", 0.2598, 0.7171, 0.1129], ["P", "2i", 0.286, 0.7648, 0.4105], ["P", "2i", 0.4883, 0.7195, 0.9388], ["P", "2i", 0.4945, 0.7032, 0.5753], ["O", "2i", 0.0237, 0.6326, 0.1033], ["O", "2i", 0.0539, 0.674, 0.4127], ["O", "2i", 0.071, 0.0558, 0.2447], ["O", "2i", 0.175, 0.128, 0.6535], ["O", "2i", 0.2129, 0.1489, 0.8313], ["O", "2i", 0.2572, 0.3947, 0.7352], ["O", "2i", 0.2888, 0.8509, 0.1716], ["O", "2i", 0.2952, 0.2848, 0.4753], ["O", "2i", 0.3021, 0.9436, 0.7474], ["O", "2i", 0.3224, 0.9144, 0.3685], ["O", "2i", 0.3354, 0.3178, 0.0019], ["O", "2i", 0.3362, 0.7743, 0.0101], ["O", "2i", 0.3472, 0.5491, 0.573], ["O", "2i", 0.3456, 0.5921, 0.8853], ["O", "2i", 0.3667, 0.7983, 0.5181], ["O", "2i", 0.3914, 0.6145, 0.1439], ["O", "2i", 0.4172, 0.6699, 0.3697], ["O", "2i", 0.4191, 0.1505, 0.1218], ["O", "2i", 0.4653, 0.237, 0.3268]], "relaxed_in": "r²SCAN+U (U = 2.7 eV on Mo)", "starting_structure": "a measured one from the Crystallography Open Database"}, "ground_state": {"method": "r²SCAN+U", "program": "dft", "energy_above_hull_meV_per_atom": 0, "magnetic_order": "ferromagnetic", "kind_of_order_is_decided_in_this_method": false}, "notes_on_the_results": {"notes": ["With 2% less and more volume (steps of 0.02 in ln V), and the shape and atoms relaxed, in the same magnetic order, the pressure changes by +0.87 and −0.83 GPa, which is a bulk modulus of 42.5 GPa. Each 1% of volume changes a by 0.14%, b by 0.51% and c by 0.37%, and the angles too.", "The integral of the spin density's size, which is 0.26 μB per atom, changes by −0.14% when squeezed and by +0.18% when stretched, so d ln m/d ln V is 0.08. The net moment doesn't change.", "The remaining notes are on the crystal's structure and ground state.", "The magnetic order is undecided, since the lowest states are too close to rank with confidence.", "The ground state's Fermi level lies about 0.2 eV below a gap of about 0.6 eV, with 1 hole between them for every 57 atoms.", "The crystal comes out as a metal with its U, which suits insulators: a U favours moments, and an order of charges or orbitals that would open a gap can be missed."]}, "run_times": {"this_property": ["r²SCAN+U relaxation in a fixed cell, 9 runs (57 atoms, 120 k-points, spin-polarised): from 4.0 min (4 steps) to 11 min (9 steps) on 16 vCPUs, summing to 61 min."]}}